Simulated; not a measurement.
{"formula": "TlCaMnBr5", "space_group": "C2/c", "property": "relaxed structure and formation energy", "method": {"name": "r²SCAN+U+rVV10 (U = 1.7 eV on Mn)", "program": "our DFT code", "known_error": "On oxides and halides with a U in our tests, it missed measured formation enthalpies by 0.03 eV per atom and volumes by 2% on average. Its competing phases and elements may have used any of our builds. Put on one zero, their energies agreed within 0.13 meV per atom in nine of ten, but about one magnetic run in fifty ended in another state."}, "notes": ["A learned potential took the relaxation's first steps, and DFT finished it. No distortion of lower symmetry was looked for, except any that an order of spins or orbitals brings, so the crystal may be unstable against one.", "The values with spin–orbit coupling rest on a further run, with no atom moved and the spins started along c. All the others leave it out. In our tests on six compounds, our DFT code and VASP differed by 0.01 eV per atom on average in the coupling's effect on the formation energy.", "The hull is built from a list of measured and predicted phases of these elements, in the same method. Most of those were relaxed by a learned potential and then loosely by DFT, which in a few left the potential's cell as it was.", "The energies of the metals with a U, and of O₂, F₂ and Cl₂, each have a shift that is fitted to measured formation enthalpies.", "A label such as Br1 counts that element's sites, in the structure's order.", "The formation energy is relative to hcp Tl, fcc Ca, Mn's fitted energy and solid Br₂.", "Our list of phases has no other structure of this formula, so none was compared.", "In our tests on five chlorides and bromides, the gap in r²SCAN with a U was up to 1.5 eV too narrow.", "With spin–orbit coupling a gap in r²SCAN+U+rVV10 is usually too narrow, so it needn't be nearer the real one than the gap without.", "r²SCAN+U+rVV10 can choose the wrong magnetic order, or give one to a crystal that really has none."], "caution": "Some of these results are doubtful; see the notes after them.", "values": {"formation_energy_eV_per_atom": -1.525, "energy_above_hull_meV_per_atom": 64, "band_gap_eV": 4.26, "gap_is_direct": false, "least_direct_gap_eV": 4.29, "density_g_per_cm3": 4.3, "volume_Å3_per_atom": 33.73, "magnetic_order": "antiferromagnetic", "kind_of_order_is_decided_in_this_method": false, "net_moment_μB_per_formula_unit": 0.0, "formation_energy_with_spin_orbit_eV_per_atom": -1.498, "band_gap_with_spin_orbit_eV": 3.92, "dimensions_of_bonding": 3, "is_polar": false, "nearest_neighbours_Å": {"Mn–Br": 2.51, "Ca–Br": 2.78, "Tl–Br": 3.19}, "neighbours": {"Tl": "5 Br (1 at 3.19, 2 at 3.27 and 2 at 3.44 Å) [2 more Br at 3.88 Å]", "Ca": "6 Br (2 at 2.78, 2 at 2.92 and 2 at 2.94 Å) [CaBr₆ octahedron, angles 82 to 98°]", "Mn": "4 Br (2 at 2.51 and 2 at 2.53 Å) [MnBr₄ tetrahedron, angles 100 to 116°]", "Br1": "2 Ca at 2.78 Å (130° apart) and 1 Tl at 3.19 Å", "Br2": "1 Mn at 2.51 Å, 1 Ca at 2.92 Å and 1 Tl at 3.27 Å", "Br3": "1 Mn at 2.53 Å, 1 Ca at 2.94 Å and 1 Tl at 3.44 Å"}, "lowest_mixture_of_other_formulas": [{"formula": "TlCaBr3", "space_group": "Cmcm", "share_of_atoms": 0.625, "formation_energy_eV_per_atom": -1.785, "structure_is_from": "the Materials Project"}, {"formula": "MnBr2", "space_group": "P-3m1", "share_of_atoms": 0.375, "formation_energy_eV_per_atom": -1.259, "structure_is_from": "the Materials Project"}], "energy_above_that_mixture_meV_per_atom": 64}, "structure": {"cell": {"a": 9.25, "b": 12.476, "c": 10.085, "beta": 111.96}, "sites": [["Tl", "4e", 0, 0.3495, 0.25], ["Ca", "4a", 0, 0, 0], ["Mn", "4e", 0, 0.68, 0.25], ["Br", "4e", 0, 0.0936, 0.25], ["Br", "8f", 0.1282, 0.2079, 0.6187], ["Br", "8f", 0.1804, 0.4324, 0.9531]], "relaxed_in": "r²SCAN+U+rVV10 (U = 1.7 eV on Mn)", "before_relaxation": {"source": "a calculated one from the Alexandria database", "space_group": "C2/c", "cell": {"a": 9.533, "b": 12.725, "c": 10.467, "beta": 113.63}, "sites": [["Tl", "4e", 0, 0.3413, 0.25], ["Ca", "4a", 0, 0, 0], ["Mn", "4e", 0, 0.6818, 0.25], ["Br", "4e", 0, 0.0857, 0.25], ["Br", "8f", 0.1185, 0.2085, 0.6203], ["Br", "8f", 0.179, 0.4369, 0.9359]]}}, "notes_on_the_results": {"notes": ["The lowest orders that were compared lie within 1 meV per magnetic atom of each other, so in this method the crystal would order only below about 10 K, if at all, unless other pairs of spins couple more strongly.", "Through its 5 Br, Tl shares edges with 2 Ca and 1 Mn, and corners with 2 Ca and 2 Mn. Through its 6 Br, Ca shares edges with 2 Tl, and corners with 2 Tl, 2 Ca (Ca–Br–Ca 130°) and 4 Mn. Through its 4 Br, Mn shares an edge with 1 Tl, and corners with 2 Tl and 4 Ca.", "The magnetic order is undecided, since the lowest states are too close to rank with confidence.", "The gap depends on the order: in r²SCAN+U+rVV10 and on the same k-points, another state, with a net moment of 5.0 μB per formula unit, has a gap that is 0.08 eV narrower.", "Occupations of the d shells' natural orbitals, out of 1 for each spin, with U = 1.7 eV on Mn: Mn, majority 1.00 × 4, 0.99 and minority 0.08, 0.07, 0.06, 0.04, 0.03.", "The band gap is indirect, from a point near k = (0.51, 0, 0.22) to a point near k = (0.25, 0, −0.29). The least direct gap lies at a point near k = (0.28, 0, −0.31). Here k is in the reciprocal axes of the conventional cell."]}, "run_times": {"relaxation_and_ground_state": ["The learned potential PET-OMat, first guess at the structure, which DFT may not use (16 atoms): 17 s on 4 vCPUs (AMD EPYC).", "Our DFT code, r²SCAN+U+rVV10 single point, 13 runs (spin-polarised): from 6 s (16 atoms, 24 k-points, light settings) to 26 s (32 atoms, 12 k-points, light settings) on 16 vCPUs, summing to 3.6 min.", "Our DFT code, r²SCAN+U+rVV10 relaxation, 3 runs (16 atoms, spin-polarised): from 22 s (3×3×3 k-mesh, 6 steps) to 39 s (84 k-points, 2 steps) on 16 vCPUs (Intel Xeon), summing to 83 s.", "Our DFT code, r²SCAN+U+rVV10 single point with band energies, 4 runs (16 atoms, spin-polarised): from 16 s (16 k-points, bands at 12 k-points) to 56 s (84 k-points, bands at 53 k-points) on 16 vCPUs (Intel Xeon), summing to 2.6 min.", "Our DFT code, r²SCAN+U+rVV10+SOC single point with band energies, 2 runs (16 atoms, 16 k-points): 45 s (bands at 12 k-points) and 75 s (with a search for the band edges over many further k-points) on 16 vCPUs (Intel Xeon).", "Together these used 2.6 vCPU-hours."]}}